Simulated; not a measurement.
{"formula": "Sr8As5H", "space_group": "I-4", "property": "spin–orbit splittings at the band edges", "method": {"name": "r²SCAN with spin–orbit coupling", "program": "dft", "known_error": "In our tests on 11 semiconductors with no atom heavier than tellurium, r²SCAN's split-off energies were typically 5% under the measured ones (in Carrier and Wei, arXiv:cond-mat/0403409), while its gaps are usually too narrow, and its spin splittings have had only one test against measurement (Sakano et al., arXiv:1205.3005)."}, "notes": ["The bands, and so the gap, were made self-consistent with spin–orbit coupling, with no atom moved.", "Coordinates of k are in the reciprocal axes of the conventional cell.", "The remaining notes are on the crystal's structure and ground state.", "The gap in r²SCAN+rVV10 is typically 20 to 30% too narrow, by our tests."], "structure": {"cell": {"a": 9.35, "c": 9.44}, "sites": [["Sr", "8g", 0.0671, 0.1798, 0.3036], ["Sr", "8g", 0.073, 0.3122, 0.9295], ["As", "2a", 0, 0, 0], ["As", "8g", 0.1313, 0.2494, 0.6178], ["H", "2c", 0, 0.5, 0.25]], "relaxed_in": "r²SCAN+rVV10", "starting_structure": "a calculated one from the Alexandria database"}, "values": {"r²SCAN_gap_without_the_coupling_eV": 1.72, "r²SCAN_gap_with_the_coupling_eV": 1.66, "valence_top_at": "Γ", "conduction_bottom_at": "zone-boundary point k = (0.5, 0.5, 0)", "valence_split_off_energy_eV": 0.18, "valence_spin_splitting_meV": 0, "valence_spin_splitting_coefficient_α_eV_Å": "under 0.05", "conduction_spin_splitting_meV": 0, "conduction_spin_splitting_coefficient_α_eV_Å": "under 0.05"}, "ground_state": {"method": "r²SCAN+rVV10", "program": "dft", "energy_above_hull_meV_per_atom": 44, "magnetic_order": "none"}, "notes_on_the_results": {"notes": ["Without the coupling, the valence edge at Γ has three levels within 249 meV. With it, the second pair of levels there lies 91 meV lower than the first, and the third 342 meV lower. That fits one threefold level which the crystal field has split, with a split-off energy of 180 meV, though the levels' orbitals weren't examined.", "Without the coupling, the conduction edge isn't a threefold level that lies clear of the other bands, so it gets no split-off energy.", "Spins at the valence edge: the band's two branches lie within 1 meV of each other. Near Γ they have no splitting that is linear in k, or one with a coefficient under 0.05 eV Å. The fit gives about 0.021, which is too small to be resolved here.", "Spins at the conduction edge: the band's two branches lie within 1 meV of each other. Near the zone-boundary point k = (0.5, 0.5, 0) they have no splitting that is linear in k, or one with a coefficient under 0.05 eV Å. The fit gives about 0.041, which is too small to be resolved here."]}, "run_times": {"this_property": ["r²SCAN single point, 2 runs (14 atoms): 12 s (3×3×3 k-mesh) and 25 s (96 k-points) on 4 vCPUs (Intel Xeon).", "r²SCAN single point with band energies, 2 runs (14 atoms, 3×3×3 k-mesh): 9 s (bands at 44 k-points) and 13 s (bands at 43 k-points) on 16 vCPUs (AMD EPYC).", "r²SCAN+SOC single point with band energies (14 atoms, 3×3×3 k-mesh, with a search for the band edges over many further k-points): 36 s on 16 vCPUs (AMD EPYC).", "Together these used 18 vCPU-minutes."]}}